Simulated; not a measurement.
{"formula": "Ba8IrZn2", "space_group": "C2/m", "property": "Bader charges", "method": {"name": "r²SCAN+rVV10, with Bader's analysis of the density", "program": "our DFT code", "known_error": "In our tests on over 100 crystals, our DFT code's and VASP's mean charges of an element differed by 0.01 e in the median, and by about 0.3 e at most, in perchlorates, where our DFT code's match a calculation with all the electrons."}, "notes": ["Sites are numbered by element in the order of the structure's list, and are given only where an element's atoms differ by 0.05 e or more.", "A Bader charge is not an oxidation state: in a salt it's usually smaller, and in an alloy it also counts how the atoms share the space.", "Our own script averages the atoms' charges, and gives any maximum of the density on a bond between two like atoms of a non-metal or metalloid to those atoms.", "The values leave out spin–orbit coupling.", "The remaining notes are on the crystal's structure and ground state.", "r²SCAN+rVV10 can give a metal moments that are too large, or that the real one lacks, and can choose the wrong order."], "caution": "Some of these results are doubtful; see the notes after them.", "values": {"mean_charges_e": null}, "structure": {"cell": {"a": 15.277, "b": 8.43, "c": 8.503, "beta": 90.53}, "sites": [["Ba", "4i", 0.1917, 0, 0.1031], ["Ba", "4i", 0.2947, 0, 0.5948], ["Ba", "8j", 0.037, 0.2482, 0.7591], ["Ir", "2a", 0, 0, 0], ["Zn", "4i", 0.0869, 0, 0.4612]], "relaxed_in": "r²SCAN+rVV10", "starting_structure": "a calculated one from the Alexandria database"}, "ground_state": {"method": "r²SCAN+rVV10", "program": "our DFT code", "energy_above_hull_meV_per_atom": 67, "magnetic_order": "ferromagnetic", "kind_of_order_is_decided_in_this_method": false}, "notes_on_the_results": {"notes": ["A run for this analysis departs from the ground state's: a moment differs by 1.80 μB. So one of the two isn't converged, or they are in different states. For that reason its figures, which follow, don't count as the crystal's values.", "Bader charges, in e, as each element's mean: Ba +0.59, Ir −2.04 and Zn −1.34.", "Where an element's atoms differ, their charges by site are: Ba1 +0.60, Ba2 +0.54 and Ba3 +0.61.", "The atoms' regions have mean volumes, in Å³, of: Ba 51.8, Ir 42.1 and Zn 45.4.", "The remaining notes are on the crystal's structure and ground state.", "The magnetic order is undecided, since a rougher run with opposed spins, which are slight within the atomic spheres, ended near or below parallel spins and wasn't followed up."]}, "run_times": {"this_property": ["Our DFT code, r²SCAN+rVV10 single point with Bader charges (11 atoms, 180 k-points, spin-polarised): 8.0 min on 16 vCPUs (AMD EPYC)."]}}